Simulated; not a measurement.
{"formula": "BaAgF4", "space_group": "C2/c", "property": "refractive index and optical absorption", "method": {"name": "r²SCAN by independent particles, moved to HSE06's gap, without excitons, local fields, phonons or spin–orbit coupling", "program": "dft", "known_error": "We have no test on magnets, and in our tests on 54 other crystals with direct gaps over 1.2 eV, it missed the refractive index measured below the gap by 3% on average."}, "notes": ["In a magnet one shift for all transitions is crude, and those within an ion's own shell, which colour many such crystals, are missing.", "The onsets share the error of HSE06's gap. We have no test on such magnets, and in our tests on 44 magnetic insulators of 3d metals HSE06 missed the measured gap by 0.7 eV on average.", "Coordinates of k are in the reciprocal axes of the conventional cell.", "The remaining notes are on the crystal's structure and ground state.", "r²SCAN can choose the wrong magnetic order, or give one to a crystal that really has none."], "caution": "The crystal's structure or ground state is in some doubt; see the notes after the results.", "values": {"refractive_index_at_long_wavelengths": 1.66, "electronic_permittivity": 2.76, "refractive_index_at_589_nm": 1.7, "refractive_index_at_589_nm_by_polarisation": {"nearly perpendicular to the bc plane": 1.68, "at 6° from c": 1.7, "along b": 1.73}, "birefringence_at_long_wavelengths": 0.031, "birefringence_at_589_nm": 0.049, "abbe_number": 21, "onset_of_direct_absorption_at_1_per_μm_eV": 3.72, "onset_above_band_gap_eV": 0.89, "onset_of_direct_absorption_at_10_per_μm_eV": 3.8, "direct_absorption_at_589_nm_per_μm": 0, "efficiency_of_an_ideal_solar_cell_0.5_μm_thick_by_direct_absorption_percent": 0.3}, "structure": {"cell": {"a": 10.943, "b": 4.764, "c": 7.81, "beta": 105.99}, "sites": [["Ag", "4c", 0.25, 0.25, 0], ["Ba", "4e", 0, 0.2572, 0.25], ["F", "8f", 0.0501, 0.2474, 0.9341], ["F", "8f", 0.2444, 0.0943, 0.3365]], "relaxed_in": "r²SCAN", "starting_structure": "a calculated one from the Alexandria database"}, "ground_state": {"method": "r²SCAN", "program": "dft", "energy_above_hull_meV_per_atom": 43, "magnetic_order": "ferromagnetic", "kind_of_order_is_decided_in_this_method": false}, "notes_on_the_results": {"notes": ["Every transition is moved up by 1.72 eV, which makes the least direct gap 3.72 eV, as in HSE06. The band gap in HSE06 is 2.83 eV, and without a phonon or the flip of a spin nothing is absorbed between the two.", "The transition across r²SCAN's least direct gap, at the zone-boundary point k = (1, 0, 0), is forbidden or nearly so: its Kane energy 2|p|²/m is under 0.01 eV. The first transition at that point whose mean Kane energy is 1 eV or more lies 2.58 eV higher. But absorption is strong just above that gap, so the transition across the least direct gap doesn't describe the edge.", "Some polarisation reaches 1 per μm at 3.72 eV, and at 4.22 eV all of them do, a spread of 0.50 eV. The first polarisation lies along c and the last perpendicular to the bc plane, 89° apart.", "Up to 11 eV, the mean ε₂, smoothed by 0.1 eV, has peaks of 1.7 at 3.9 eV, 1.9 at 5.1 eV and 2.5 at 6.4 eV.", "Sunlight (AM1.5G) offers 2.9 mA/cm² above the band gap of 2.83 eV, of which a film 500 nm thick on a mirror, with no reflection at its front, absorbs 0.2 by direct transitions. With only the radiative loss of a perfect absorber with that gap, a film's efficiency would be 0.3%.", "The remaining notes are on the crystal's structure and ground state.", "The crystal lies 43 meV per atom above another structure of this formula, one from OQMD in space group I4/mcm.", "The magnetic order is undecided, since the lowest states are too close to rank with confidence.", "Without a U, the gap in r²SCAN of a compound with moments on an open d shell can be several times too narrow."]}, "run_times": {"this_property": ["HSE06 single point with band energies (12 atoms, 36 k-points, bands at 4 k-points, spin-polarised): 28 s on 16 vCPUs (AMD EPYC).", "r²SCAN single point with independent-particle optics (12 atoms, 256 k-points, 109 bands, k·p interpolation between the k-points, spin-polarised): 46 s on 16 vCPUs (AMD EPYC).", "r²SCAN single point with independent-particle optics (12 atoms, 256 k-points, 1 k-point for the optics, 29 empty bands, spin-polarised): 38 s on 16 vCPUs (AMD EPYC).", "Together these used 30 vCPU-minutes."]}}